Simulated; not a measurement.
{"formula": "Cd(NH3)2S", "space_group": "C2/c", "property": "spin–orbit splittings at the band edges", "method": {"name": "r²SCAN with spin–orbit coupling", "program": "dft", "known_error": "In our tests on 11 semiconductors with no atom heavier than tellurium, r²SCAN's split-off energies were typically 5% under the measured ones (in Carrier and Wei, arXiv:cond-mat/0403409), while its gaps are usually too narrow, and its spin splittings have had only one test against measurement (Sakano et al., arXiv:1205.3005)."}, "notes": ["The bands, and so the gap, were made self-consistent with spin–orbit coupling, with no atom moved.", "The crystal has an inversion, which with time reversal keeps every level twofold, so no band's spins are split.", "Coordinates of k are in the reciprocal axes of the conventional cell.", "The remaining notes are on the crystal's structure and ground state.", "The gap in r²SCAN+rVV10 is typically 20 to 30% too narrow, by our tests."], "values": {"r²SCAN_gap_without_the_coupling_eV": 2.29, "r²SCAN_gap_with_the_coupling_eV": 2.29, "valence_top_at": "near k = (0.48, 0.52, 0.46)", "conduction_bottom_at": "Γ", "valence_spin_splitting_meV": 0, "valence_spin_splitting_coefficient_α_eV_Å": 0, "conduction_spin_splitting_meV": 0, "conduction_spin_splitting_coefficient_α_eV_Å": 0}, "structure": {"cell": {"a": 10.157, "b": 7.059, "c": 5.67, "beta": 81.79}, "sites": [["Cd", "4e", 0, 0.1641, 0.25], ["N", "8f", 0.1694, 0.387, 0.1828], ["H", "8f", 0.1269, 0.4818, 0.7152], ["H", "8f", 0.2031, 0.3841, 0.0058], ["H", "8f", 0.2476, 0.1253, 0.7343], ["S", "4e", 0, 0.8131, 0.25]], "relaxed_in": "r²SCAN+rVV10", "starting_structure": "a calculated one from the Alexandria database"}, "ground_state": {"method": "r²SCAN+rVV10", "program": "dft", "energy_above_hull_meV_per_atom": 38, "magnetic_order": "none"}, "notes_on_the_results": {"notes": ["Without the coupling, neither edge is a threefold level that lies clear of the other bands, so no split-off energy is given."]}, "run_times": {"this_property": ["r²SCAN single point (20 atoms, 48 k-points): 5 s on 4 vCPUs (AMD EPYC).", "r²SCAN single point (20 atoms, 192 k-points): 5 s on 16 vCPUs (AMD EPYC).", "r²SCAN single point with band energies (20 atoms, 48 k-points, bands at 89 k-points): 16 s on 16 vCPUs (Intel Xeon).", "r²SCAN single point with band energies, 2 runs (20 atoms, 48 k-points): 6 s (bands at 15 k-points) and 13 s (bands at 12 k-points) on 4 vCPUs.", "r²SCAN+SOC single point with band energies (20 atoms, 48 k-points, with a search for the band edges over many further k-points): 10 s on 16 vCPUs (Intel Xeon).", "Together these used 9.9 vCPU-minutes."]}}